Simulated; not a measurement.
{"formula": "CuAs2O4", "space_group": "P4_2/mbc", "property": "relaxed structure and ground state", "method": {"name": "BEEF-vdW", "program": "VASP 6.6.1", "in_general": "The crystal is relaxed with density functional theory in VASP, a plane-wave PAW code, using BEEF-vdW, a nonlocal van der Waals functional that was trained on molecules, solids and surfaces, with spin. DFT starts from a learned potential's guess (PET-MAD or PET-OMat) where that lies near the starting structure, and from the starting structure too where the guess goes far. A few collinear magnetic orders are tried wherever a moment survives, and the relaxation keeps the starting symmetry unless such an order lowers it. All this is at 0 K, for perfectly ordered crystals, without zero-point energy, spin–orbit coupling or a Hubbard U. VASP gives the energies, forces and stresses, and our own optimiser moves the atoms and the cell, with the stress corrected for the finite cutoff."}, "structure": {"cell": {"a": 9.166, "c": 5.688}, "sites": [["Cu", "4d", 0, 0.5, 0.25], ["As", "8h", 0.1543, 0.214, 0], ["O", "8g", 0.2165, 0.7165, 0.25], ["O", "8h", 0.1125, 0.4058, 0]], "relaxed_in": "BEEF-vdW", "starting_structure": "a measured one from the Crystallography Open Database", "before_relaxation": {"space_group": "P4_2/mbc", "cell": {"a": 8.592, "c": 5.573}, "sites": [["Cu", "4d", 0, 0.5, 0.25], ["As", "8h", 0.1613, 0.2008, 0], ["O", "8g", 0.2034, 0.7034, 0.25], ["O", "8h", 0.1246, 0.4029, 0]]}}, "values": {"volume_Å3_per_atom": 17.07, "density_g_per_cm3": 3.86, "formation_energy_eV_per_atom": -1.003, "band_gap_eV": 1.0, "least_direct_gap_eV": 1.15, "magnetic_order": "antiferromagnetic", "net_spin_moment_μB_per_formula_unit": 0.0, "largest_atomic_spin_moment_μB": 0.61}, "measured": ["Measured at an unlisted temperature: a = 8.592 Å and c = 5.573 Å (Pertlik, Mineralogy and Petrology, 1975; COD 9009582). The relaxed volume is 16.2% larger. In the measured cell, the relaxed fractional coordinates put every atom within 0.16 Å of its measured place."], "notes_on_the_results": {"notes": ["Relaxed CuAs₂O₄: space group P4_2/mbc, 28 atoms in the primitive cell, 17.07 Å³ per atom, 3.86 g/cm³", "Neighbours: Cu has 6 O (4 at 1.96 and 2 at 2.81 Å) [CuO₄ square, angles 87 to 94°]. As has 3 O (1 at 1.80 and 2 at 1.85 Å) [AsO₃ trigonal pyramid]. O1 has 2 As at 1.85 Å (127° apart) and 1 Cu at 2.81 Å. O2 has 1 As at 1.80 Å and 2 Cu at 1.96 Å. The shortest Cu–Cu distance is 2.84 Å.", "The strongest bonds, judged by their lengths, form chains, and the shortest contact between those is Cu–O at 2.81 Å.", "Formation energy: −1.003 eV per atom, from fcc Cu (space group Fm-3m), grey As (space group R-3m) and O₂ molecules.", "Magnetism: antiferromagnetic, with no net moment. Spins are opposed in all of the Cu–Cu pairs at 2.84 Å. The spins form alternating (101) layers, 2.4 Å apart. The moments within atomic spheres, whose radii are about 0.4 of each atom's shortest bond and so grow with it, are Cu ±0.61 μB.", "No state is clearly lower than this one, of those found from 11 collinear starts. On the structure relaxed from parallel spins, rougher runs with fewer k-points give the states these energies in meV per Cu, by the share of Cu–Cu pairs that are opposed: half at 2.83 Å, all at 5.67 Å and half at 6.48 Å, −3.6; half at 2.83 Å, all at 5.67 Å and none at 6.48 Å, −3.2; half at 2.83 Å, all at 5.67 Å and all at 6.48 Å, −3.2; parallel, 0; this order (all at 2.83 Å, none at 5.67 Å and all at 6.48 Å), +0.5. With each relaxed and with the full k-points, this state lies 2.4 meV per Cu below parallel spins. The list leaves out further states, from +0.3 up.", "Band gap (BEEF-vdW): 1.00 eV, indirect, from Γ to A. The least direct gap is 1.15 eV, at a point near k = (0.2, 0.2, 0.5). Here k is in the reciprocal axes of the conventional cell."]}, "run_times": {"this_calculation": ["VASP, BEEF-vdW single point, 15 runs: from 72 s (28 atoms, 24 k-points, light settings) to 15 min (56 atoms, 12 k-points, spin-polarised, light settings) on 32 vCPUs, summing to 1.7 h.", "The learned potential PET-OMat, finite-difference Hessian to precondition DFT's relaxation, 7 runs: from 8 s (28 atoms) to 13 s (56 atoms) on 4 vCPUs (AMD EPYC), summing to 68 s.", "VASP, BEEF-vdW relaxation, 7 runs (spin-polarised): from 12 min (28 atoms, 12 k-points, 4 steps) to 2.1 h (56 atoms, 32 k-points, 5 steps) on 32 vCPUs (AMD EPYC), summing to 4.3 h.", "VASP, BEEF-vdW single point with band energies (28 atoms, 64 k-points, bands at 89 k-points, spin-polarised): 25 min on 32 vCPUs (AMD EPYC).", "Together these used 206 vCPU-hours."]}}